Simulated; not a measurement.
{"formula": "SrGa2Te4", "space_group": "Cccm", "property": "surface energy and band edges", "of": {"face": "(0 0 1)", "terminations": ["half a plane of Sr, with Te at 0.89 Å beneath it as cut", "half a plane of Sr, with Te at 0.89 Å beneath it as cut"]}, "method": {"name": "r²SCAN+rVV10 on a slab, with HSE06 for the band edges that are marked so", "program": "dft", "known_error": "In our tests on ten faces, ionisation energies were on average 0.4 eV off in HSE06 and 0.8 in r²SCAN, and up to 1.1 and 1.7 too low (MgO), and seven faces' affinities 0.3 and 0.4 eV off on average, and up to 0.9 and 1.2; the surface energy is untested."}, "notes": ["The band edges are the crystal's own, and leave out the face's states in the gap, which either side may hold.", "The cut leaves half of one plane on each side, and a face that ends in a whole plane can have very different values.", "The cut breaks 10.2 Sr–Te (3.45 to 3.48 Å) bonds per nm², for the two new faces together.", "The slab's two sides end in the same planes, but their atoms may lie differently, so its energy and stress are their means, and any pair of numbers has one for each.", "The slab is bare and stoichiometric. A learned potential (PET-OMat) chose its cut and starting positions, from which r²SCAN+rVV10 relaxed it, with its middle held. A reconstruction may have been missed.", "The remaining notes are on the crystal's structure and ground state.", "Without spin–orbit coupling, a narrow gap in r²SCAN+rVV10 of a compound of Sb, Te, Hg or Tl can be too wide as well as too narrow.", "With spin–orbit coupling a gap in r²SCAN+rVV10 is usually too narrow, so it needn't be nearer the real one than the gap without."], "caution": "The crystal's structure or ground state is in some doubt; see the notes after the results.", "values": {"mean_surface_energy_J_per_m2": 0.51, "ionisation_energy_eV": [4.06, 4.11], "electron_affinity_eV": [3.39, 3.44], "ionisation_energy_hse06_eV": [4.24, 4.28], "electron_affinity_hse06_eV": [3.17, 3.21], "filled_surface_states_above_valence_top_eV": 0.18, "mean_tensile_surface_stress_averaged_over_directions_N_per_m": -0.1, "outer_atoms_move_out_from_slab_middle_A": [{"Sr": -0.64}, {"Sr": -0.61}]}, "structure": {"cell": {"a": 6.727, "b": 11.659, "c": 11.711}, "sites": [["Sr", "4a", 0, 0, 0.25], ["Ga", "8l", 0.0012, 0.2582, 0], ["Te", "8k", 0.25, 0.25, 0.1739], ["Te", "8l", 0.2377, 0.9236, 0]], "relaxed_in": "r²SCAN+rVV10", "starting_structure": "a measured one from the Crystallography Open Database", "slab": {"atoms": 56, "thickness_A": 23.4, "surface_cell": {"a": 6.73, "b": 11.65, "gamma": 90.0}}}, "ground_state": {"method": "r²SCAN+rVV10", "program": "dft", "energy_above_hull_meV_per_atom": 0, "magnetic_order": "none"}, "notes_on_the_results": {"notes": ["The values leave out spin–orbit coupling, which takes the crystal's gap from 0.67 to 0.50 eV, and can move both band edges.", "The remaining notes are on the crystal's structure and ground state.", "Learned potentials relaxed some other structures of this formula and put them higher, and DFT didn't calculate them, so one may still be lower."]}, "run_times": {"this_property": ["The learned potential PET-OMat, first guess at the structure, which DFT may not use (14 atoms): 7 s on 4 vCPUs (Intel Xeon).", "The learned potential PET-OMat, screening and relaxations of candidate slabs, 3 runs (at most 128 atoms): from 34 s (1 face) to 6.4 min (12 faces) on 16 vCPUs (AMD EPYC), summing to 8.0 min.", "r²SCAN+rVV10 relaxation in a fixed cell, 6 runs (cell with vacuum): from 30 s (28 atoms, 8 k-points, 6 steps) to 4.0 min (70 atoms, 8 k-points, 4 steps) on 16 vCPUs, summing to 11 min.", "r²SCAN+rVV10 single point, 12 runs: from 14 s (28 atoms, 6 k-points, cell with vacuum) to 1.7 min (84 atoms, 9 k-points, cell with vacuum) on 16 vCPUs (AMD EPYC), summing to 9.8 min.", "r²SCAN+rVV10 single point (14 atoms, 90 k-points): 47 s on 4 vCPUs (AMD EPYC).", "r²SCAN+rVV10 single point with band energies, 3 runs (cell with vacuum): from 2.0 min (56 atoms, 15 k-points, bands at 17 k-points) to 3.6 min (84 atoms, 9 k-points, bands at 12 k-points) on 16 vCPUs (AMD EPYC), summing to 9.0 min.", "r²SCAN+rVV10 single point with band energies, 2 runs (14 atoms, bands at 1 k-point): 16 s (32 k-points) and 22 s (75 k-points) on 4 vCPUs (AMD EPYC).", "HSE06 single point with band energies (14 atoms, 32 k-points, bands at 1 k-point): 19 s on 32 vCPUs (AMD EPYC).", "HSE06 single point, 2 runs (cell with vacuum): 14 min (42 atoms, 3 k-points) and 1.8 h (56 atoms, 4 k-points) on 32 vCPUs.", "HSE06 single point (28 atoms, 6 k-points, cell with vacuum): 21 min on 16 vCPUs (AMD EPYC).", "Together these used 82 vCPU-hours.", "These runs were for 3 cuts of its faces together."]}}